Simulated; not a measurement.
{"formula": "La2Au3Sn6", "space_group": "Cmcm", "property": "relaxed structure and formation energy", "method": {"name": "r²SCAN", "program": "dft", "known_error": "On alloys and other crystals with few anions or none in our tests, it missed measured formation enthalpies by 0.05 eV per atom and volumes by 1.5% on average. Its competing phases and elements may have used any of our builds. Put on one zero, their energies agreed within 0.13 meV per atom in nine of ten, but about one magnetic run in fifty ended in another state."}, "notes": ["A learned potential took the relaxation's first steps, and DFT finished it. No distortion of lower symmetry was looked for, except any that an order of spins or orbitals brings, so the crystal may be unstable against one.", "The values with spin–orbit coupling rest on a further run, with no atom moved. All the others leave it out.", "The hull is built from a list of measured and predicted phases of these elements, in the same method. Most of those were relaxed by a learned potential and then loosely by DFT, which in a few left the potential's cell as it was.", "In our tests the cohesive energies of 22 transition metals missed by 0.4 eV per atom on average, and a compound carries its elements' errors in proportion.", "The states at the Fermi level are averaged over about 0.1 eV.", "A label such as La1 counts that element's sites, in the structure's order.", "The formation energy is relative to double hcp La, fcc Au and grey Sn.", "Our list of phases has no other structure of this formula, so none was compared.", "r²SCAN puts grey tin, the reference for Sn, about 0.1 eV per atom too far below white tin, the metal (against the real difference in Mehl et al., arXiv:2010.07168). So a metal's formation energy can be about 0.1 eV too high for each Sn atom, as our fit to measured intermetallics also finds, with a wide scatter. That changes its energy above the hull only where elemental Sn is a competing phase."], "values": {"formation_energy_eV_per_atom": -0.574, "energy_above_hull_meV_per_atom": 0, "cohesive_energy_eV_per_atom": 4.0, "band_gap_eV": 0.0, "states_at_fermi_level_per_eV_per_atom": 0.39, "unenhanced_sommerfeld_coefficient_mJ_per_K2_per_mol_of_atoms": 0.93, "density_g_per_cm3": 9.28, "volume_Å3_per_atom": 25.73, "magnetic_order": "none", "formation_energy_with_spin_orbit_eV_per_atom": -0.582, "band_gap_with_spin_orbit_eV": 0.0, "states_at_fermi_level_with_spin_orbit_per_eV_per_atom": 0.39, "dimensions_of_bonding": 3, "is_polar": false, "nearest_neighbours_Å": {"Au–Sn": 2.71, "La–Au": 3.34, "La–Sn": 3.35}, "neighbours": {"La1": "9 Sn at 3.35 to 3.75 Å and 6 Au (4 at 3.49 and 2 at 3.60 Å)", "La2": "6 Au (4 at 3.34 and 2 at 3.59 Å) and 8 Sn (2 at 3.35, 4 at 3.51 and 2 at 3.52 Å)", "Au1": "5 Sn (1 at 2.71 and 4 at 2.80 Å) and 4 La (2 at 3.59 and 2 at 3.60 Å)", "Au2": "4 Sn (2 at 2.76 and 2 at 2.85 Å), 3 Au (1 at 2.91 and 2 at 3.27 Å) and 4 La (2 at 3.34 and 2 at 3.49 Å)", "Sn1": "4 Au at 2.85 Å and 4 La at 3.35 Å", "Sn2": "5 Au (1 at 2.71 and 4 at 2.76 Å) and 5 La (2 at 3.49, 2 at 3.52 and 1 at 3.75 Å)", "Sn3": "1 Au at 2.80 Å, 5 Sn (3 at 2.89 to 2.98 and 2 at 3.58 to 3.60 Å) and 2 La at 3.51 and 3.54 Å"}, "lowest_mixture_of_other_formulas": [{"formula": "LaAu2Sn2", "space_group": "P2_1/m", "share_of_atoms": 0.455, "formation_energy_eV_per_atom": -0.669, "structure_is_from": "our own calculations"}, {"formula": "LaAuSn", "space_group": "P6_3mc", "share_of_atoms": 0.273, "formation_energy_eV_per_atom": -0.956, "structure_is_from": "the Materials Project"}, {"formula": "Sn", "share_of_atoms": 0.273}], "energy_above_that_mixture_meV_per_atom": -9}, "measured": ["Measured: Sommerfeld coefficient 0.107 mJ/(K²·mol of atoms) (La2Zn3Ge6 type, polycrystal, from C/T fit at 0.4-4 K, specific heat).", "Measured: band gap 0 eV (La2Zn3Ge6 type, a metal, no gap)."], "structure": {"cell": {"a": 6.577, "b": 26.308, "c": 6.543}, "sites": [["La", "4c", 0, 0.0944, 0.25], ["La", "4c", 0, 0.404, 0.25], ["Au", "4c", 0, 0.8489, 0.25], ["Au", "8e", 0.2786, 0, 0], ["Sn", "4c", 0, 0.5694, 0.25], ["Sn", "4c", 0, 0.9517, 0.25], ["Sn", "16h", 0.2264, 0.3043, 0.5237]], "relaxed_in": "r²SCAN", "before_relaxation": {"source": "a guess, made by putting other elements into another crystal's structure, and relaxing or resizing it with learned potentials", "space_group": "Cmcm", "cell": {"a": 6.575, "b": 26.12, "c": 6.556}, "sites": [["La", "4c", 0, 0.0955, 0.25], ["La", "4c", 0, 0.4026, 0.25], ["Au", "4c", 0, 0.8471, 0.25], ["Au", "8e", 0.2767, 0, 0], ["Sn", "4c", 0, 0.5692, 0.25], ["Sn", "4c", 0, 0.9504, 0.25], ["Sn", "16h", 0.2252, 0.3044, 0.5252]]}}, "notes_on_the_results": {"notes": ["The relaxed crystal is itself among the listed phases, one built by analogy with a form of La₂Zn₃Ge₆.", "No lower state came from starting with parallel or opposed spins."]}, "run_times": {"relaxation_and_ground_state": ["The learned potential PET-MAD, first guess at the structure, which DFT may not use (22 atoms): 11 s on 4 vCPUs (Intel Xeon).", "r²SCAN single point, 2 runs (22 atoms): 28 s (64 k-points, light settings) and 63 s (24 k-points, spin-polarised) on 4 vCPUs (Intel Xeon).", "r²SCAN single point, 10 runs: from 9 s (22 atoms, 72 k-points, light settings) to 1.8 min (44 atoms, 36 k-points, spin-polarised, light settings) on 16 vCPUs, summing to 4.4 min.", "r²SCAN relaxation, 2 runs (22 atoms, 5 steps): 30 s (64 k-points) and 33 s (160 k-points) on 16 vCPUs.", "r²SCAN single point with band energies (22 atoms, 72 k-points, bands at 79 k-points): 42 s on 16 vCPUs (Intel Xeon).", "r²SCAN single point with density of states (22 atoms, 60 k-points, 480-point k-mesh for the density of states): 28 s on 16 vCPUs (AMD EPYC).", "r²SCAN+SOC single point with density of states (22 atoms, 60 k-points, 480-point k-mesh for the density of states): 1.9 min on 16 vCPUs (AMD EPYC).", "Together these used 2.4 vCPU-hours."]}}